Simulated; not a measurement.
{"formula": "Cs2PtCl6", "space_group": "Fm-3m", "property": "Bader charges", "method": {"name": "r²SCAN+rVV10, with Bader's analysis of the density", "program": "our DFT code", "known_error": "In our tests on over 100 crystals, our DFT code's and VASP's mean charges of an element differed by 0.01 e in the median, and by about 0.3 e at most, in perchlorates, where our DFT code's match a calculation with all the electrons."}, "notes": ["A Bader charge is not an oxidation state: in a salt it's usually smaller, and in an alloy it also counts how the atoms share the space.", "Our own script averages the atoms' charges, and gives any maximum of the density on a bond between two like atoms of a non-metal or metalloid to those atoms.", "The values leave out spin–orbit coupling.", "The remaining notes are on the crystal's structure and ground state.", "In our tests on compounds of Rh, Ir, Pd, Pt or Au with oxygen or a halogen, the gap in r²SCAN+rVV10 was typically 30 to 50% narrower than HSE06's, which may itself be too wide.", "With spin–orbit coupling a gap in r²SCAN+rVV10 is usually too narrow, so it needn't be nearer the real one than the gap without."], "structure": {"cell": {"a": 10.134}, "sites": [["Cs", "8c", 0.25, 0.25, 0.25], ["Pt", "4a", 0, 0, 0], ["Cl", "24e", 0.2307, 0, 0]], "relaxed_in": "r²SCAN+rVV10", "starting_structure": "a measured one from the Crystallography Open Database"}, "values": {"mean_charges_e": {"Cs": 0.87, "Pt": 1.07, "Cl": -0.47}, "mean_basin_volumes_Å3": {"Cs": 34.7, "Pt": 14.2, "Cl": 29.1}}, "ground_state": {"method": "r²SCAN+rVV10", "program": "our DFT code", "energy_above_hull_meV_per_atom": 0, "magnetic_order": "none"}, "run_times": {"this_property": ["Our DFT code, r²SCAN+rVV10 single point with Bader charges (9 atoms, 6×6×6 k-mesh): 9 s on 4 vCPUs (AMD EPYC)."]}}